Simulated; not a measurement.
{"formula": "Hf4FeCu", "space_group": "P4/mmm", "property": "relaxed structure and formation energy", "method": {"name": "r²SCAN", "program": "dft", "known_error": "On magnetic metals in our tests, it missed measured formation enthalpies by 0.08 eV per atom and volumes by 2% on average. Its competing phases and elements may have used any of our builds. Put on one zero, their energies agreed within 0.13 meV per atom in nine of ten, but about one magnetic run in fifty ended in another state."}, "notes": ["A learned potential took the relaxation's first steps, and DFT finished it. No distortion of lower symmetry was looked for, except any that an order of spins or orbitals brings, so the crystal may be unstable against one.", "The values with spin–orbit coupling rest on a further run, with no atom moved and the spins started along c. All the others leave it out.", "The hull is built from a list of measured and predicted phases of these elements, in the same method. Most of those were relaxed by a learned potential and then loosely by DFT, which in a few left the potential's cell as it was.", "In our tests the cohesive energies of 22 transition metals missed by 0.4 eV per atom on average, and a compound carries its elements' errors in proportion.", "The states at the Fermi level are averaged over about 0.1 eV.", "A label such as Hf1 counts that element's sites, in the structure's order.", "The formation energy is relative to hcp Hf, ferromagnetic bcc Fe and fcc Cu.", "Our list of phases has no other structure of this formula, so none was compared.", "r²SCAN puts the magnetic metals Cr, Fe and Co too low in energy beside many of their compounds, so one that has been made can seem unstable, most of all where that element is among its competing phases. In our tests, the formation energies of CoSb, Co₂P, Zr₂Co, HfCo₂, FeGe, FeSi and Cr₃Si lay about 0.1 to 0.2 eV per atom above measured ones, but those of Pt's alloys with Cr or Fe (CrPt₃, FePt, FePt₃ and Fe₃Pt) lay about as far below.", "r²SCAN can give a metal moments that are too large, or that the real one lacks, and can choose the wrong order."], "caution": "Some of these results are doubtful; see the notes after them.", "structure": {"cell": {"a": 3.179, "c": 10.767}, "sites": [["Hf", "2g", 0, 0, 0.3401], ["Hf", "2h", 0.5, 0.5, 0.144], ["Fe", "1a", 0, 0, 0], ["Cu", "1d", 0.5, 0.5, 0.5]], "relaxed_in": "r²SCAN", "before_relaxation": {"source": "a calculated one from the Alexandria database", "space_group": "P4/mmm", "cell": {"a": 3.164, "c": 10.899}, "sites": [["Hf", "2g", 0, 0, 0.3374], ["Hf", "2h", 0.5, 0.5, 0.1441], ["Fe", "1a", 0, 0, 0], ["Cu", "1d", 0.5, 0.5, 0.5]]}}, "values": {"formation_energy_eV_per_atom": -0.071, "energy_above_hull_meV_per_atom": 70, "cohesive_energy_eV_per_atom": 5.74, "band_gap_eV": 0.0, "states_at_fermi_level_per_eV_per_atom": 0.71, "unenhanced_sommerfeld_coefficient_mJ_per_K2_per_mol_of_atoms": 1.68, "density_g_per_cm3": 12.72, "volume_Å3_per_atom": 18.13, "magnetic_order": "antiferromagnetic", "kind_of_order_is_decided_in_this_method": false, "net_moment_μB_per_formula_unit": 0.0, "formation_energy_with_spin_orbit_eV_per_atom": -0.078, "band_gap_with_spin_orbit_eV": 0.0, "states_at_fermi_level_with_spin_orbit_per_eV_per_atom": 0.71, "dimensions_of_bonding": 3, "is_polar": false, "nearest_neighbours_Å": {"Hf–Fe": 2.73, "Hf–Cu": 2.83}, "neighbours": {"Hf1": "4 Cu at 2.83 Å and 9 Hf (4 at 3.08, 4 at 3.18 and 1 at 3.44 Å)", "Hf2": "4 Fe at 2.73 Å and 9 Hf (4 at 3.08, 1 at 3.10 and 4 at 3.18 Å)", "Fe": "8 Hf at 2.73 Å and 4 Fe at 3.18 Å", "Cu": "8 Hf at 2.83 Å and 4 Cu at 3.18 Å [distorted cuboctahedron]"}, "lowest_mixture_of_other_formulas": [{"formula": "Hf2Cu", "space_group": "I4/mmm", "share_of_atoms": 0.5, "formation_energy_eV_per_atom": -0.153, "structure_is_from": "the Materials Project"}, {"formula": "HfFe2", "space_group": "Fd-3m", "share_of_atoms": 0.25, "formation_energy_eV_per_atom": -0.256, "structure_is_from": "the Materials Project"}, {"formula": "Hf", "share_of_atoms": 0.25}], "energy_above_that_mixture_meV_per_atom": 70}, "notes_on_the_results": {"notes": ["The magnetic order is undecided, since the lowest states are too close to rank with confidence."]}, "run_times": {"relaxation_and_ground_state": ["The learned potential PET-OMat, first guess at the structure, which DFT may not use (6 atoms): 7 s on 4 vCPUs (Intel Xeon).", "r²SCAN single point, 13 runs: from 11 s (6 atoms, 100 k-points, spin-polarised) to 75 s (6 atoms, 1,024 k-points, spin-polarised) on 4 vCPUs (AMD EPYC), summing to 6.8 min.", "r²SCAN single point, 8 runs (spin-polarised): from 18 s (12 atoms, 200 k-points, light settings) to 2.2 min (24 atoms, 256 k-points) on 16 vCPUs (AMD EPYC), summing to 6.7 min.", "r²SCAN relaxation, 3 runs (spin-polarised): from 16 s (6 atoms, 392 k-points, 5 steps) to 2.9 min (24 atoms, 256 k-points, 4 steps) on 16 vCPUs (AMD EPYC), summing to 4.7 min.", "r²SCAN single point, 3 runs (spin-polarised, light settings): from 58 s (6 atoms, 400 k-points) to 88 s (12 atoms, 196 k-points) on 4 vCPUs (AMD EPYC), summing to 3.6 min.", "r²SCAN single point with band energies (12 atoms, 512 k-points, bands at 120 k-points, spin-polarised): 44 s on 16 vCPUs (AMD EPYC).", "r²SCAN single point with density of states (12 atoms, 98 k-points, 784-point k-mesh for the density of states, spin-polarised): 24 s on 16 vCPUs (AMD EPYC).", "r²SCAN+SOC single point with density of states (12 atoms, 98 k-points, 784-point k-mesh for the density of states): 84 s on 16 vCPUs (AMD EPYC).", "Together these used 4.4 vCPU-hours."]}}